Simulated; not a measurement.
{"formula": "Mg4RuIrGe2", "space_group": "P-6m2", "property": "electron–phonon coupling and superconductivity", "method": {"name": "Harmonic phonons and their coupling to the electrons by linear response in r²SCAN, without spin–orbit coupling, and then the isotropic Eliashberg equations, with an assumed μ* of 0.13, the conventional value (arXiv:cond-mat/9604124), which we take at the phonons' root mean square energy", "program": "dft", "known_error": "In our tests on 39 superconductors it gave 0.3 to 5.5 times the measured transition temperature, and typically 1.3 times, on 20 its λ was typically 1.5 times the value inferred from experiment, and a few metals that hardly superconduct, or don't, got transitions of up to 12 K."}, "notes": ["The mesh of phonons stands for a supercell 13 Å wide. The electrons' smearing of 0.4 eV, with which the phonons were calculated, can hide a weak charge-density wave. For the sums over the Fermi surface, the phonons and their coupling were interpolated onto a much denser mesh.", "Spin–orbit coupling is left out, which may matter with Ir.", "Our own script gets the gap at 0 K, which is Δ and not 2Δ, from the isotropic transition by Mitrović's fit, the coherence length from that gap, and the penetration depth from λ and the plasma energy, as means over directions for a crystal without defects."], "caution": "Some of these results are doubtful; see the notes after them.", "structure": {"cell": {"a": 4.255, "c": 8.87}, "sites": [["Mg", "2g", 0, 0, 0.3325], ["Mg", "2h", "1/3", "2/3", 0.1685], ["Ru", "1a", 0, 0, 0], ["Ir", "1d", "1/3", "2/3", 0.5], ["Ge", "1e", "2/3", "1/3", 0], ["Ge", "1f", "2/3", "1/3", 0.5]], "relaxed_in": "r²SCAN", "starting_structure": "a calculated one from the Open Quantum Materials Database"}, "values": {"electron_phonon_coupling_lambda": 0.58, "lambda_by_the_element_that_moves": {"Mg": 0.15, "Ru": 0.11, "Ir": 0.11, "Ge": 0.22}, "three_lowest_branches_share_of_lambda_percent": 43, "most_strongly_coupled_share_of_the_zone_that_gives_half_of_lambda_percent": 41, "superconducting_temperature_K": 1.9, "superconducting_temperature_at_other_mu_star_K": {"0.10": 2.8, "0.16": 1.1}, "superconducting_temperature_anisotropic_K": 3.4, "superconducting_temperature_by_mcmillans_formula_K": 2.1, "superconducting_temperature_by_allen_and_dynes_formula_K": 2.2, "superconducting_gap_meV": 0.28, "gap_spread_percent": 140, "london_penetration_depth_nm": 49, "coherence_length_nm": 260, "sommerfeld_coefficient_with_phonon_enhancement_mJ_per_K2_per_mol_of_formula_units": 16, "states_of_both_spins_at_fermi_level_per_eV_per_atom": 0.55, "plasma_energy_eV": 5.1, "root_mean_square_fermi_speed_1e6_m_per_s": 0.56, "coupling_weighted_logarithmic_mean_phonon_energy_meV": 13, "coupling_weighted_root_mean_square_phonon_energy_meV": 18, "lambda_times_mean_square_phonon_energy_meV2": 180, "phonon_energy_below_which_half_of_lambda_lies_meV": 11, "highest_phonon_energy_meV": 41}, "ground_state": {"method": "r²SCAN", "program": "dft", "energy_above_hull_meV_per_atom": 27, "magnetic_order": "none"}, "notes_on_the_results": {"notes": ["The density of states is averaged over much less than 0.1 eV, and a mean over that range differs from it.", "The anisotropic transition temperature is from equations that let the gap vary over the Fermi surface, and follow the density of states away from the Fermi level. At a quarter of that temperature, the middle 90% of the states at the Fermi level have gaps of 0.22 to 0.71 meV, a spread of 137% of their mean. Those gaps fall into two groups, with about 70% of the states near 0.25 and the rest near 0.61 meV.", "The isotropic gap and coherence length may be far off in a crystal with two groups of gaps.", "With an eighth of the points on the mesh for the Fermi surface, λ comes out 1% higher, and the transition within 0.1 K. The full mesh's density of states is within 3% of the converged one. The phonons' own mesh wasn't refined. At q = (0.5, 0, 0) and q = (0.5, 0, 0.5) in the reciprocal axes of the cell that is given, where a distortion would double the primitive cell, the phonons are merely interpolated, so an instability there could be missed."]}, "run_times": {"this_property": ["r²SCAN single point, 2 runs (8 atoms): 8 s (81 k-points) and 22 s (864 k-points) on 4 vCPUs (Intel Xeon).", "r²SCAN relaxation (8 atoms, 405 k-points, 5 steps): 21 s on 4 vCPUs (Intel Xeon).", "r²SCAN relaxation (8 atoms, 864 k-points, 5 steps): 17 s on 16 vCPUs (Intel Xeon).", "r²SCAN DFPT electron–phonon coupling with its ground state, Boltzmann resistivity and Eliashberg equations (8 atoms, 486 k-points, 18-point q-mesh, 9,216-point fine k- and q-mesh): 11 min on 60 vCPUs (Intel Xeon).", "Together these used 11 vCPU-hours."]}}